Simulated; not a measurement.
{"formula": "Sc5SbTe5", "space_group": "C2/m", "property": "relaxed structure and formation energy", "method": {"name": "r²SCAN+rVV10", "program": "dft", "known_error": "On compounds with a large volume per atom in our tests, it missed measured formation enthalpies by 0.06 eV per atom and volumes by 1.7% on average. Its competing phases and elements may have used any of our builds. Put on one zero, their energies agreed within 0.13 meV per atom in nine of ten, but about one magnetic run in fifty ended in another state."}, "notes": ["A learned potential took the relaxation's first steps, and DFT finished it. No distortion of lower symmetry was looked for, except any that an order of spins or orbitals brings, so the crystal may be unstable against one.", "The values with spin–orbit coupling rest on a further run, with no atom moved. All the others leave it out.", "The hull is built from a list of measured and predicted phases of these elements, in the same method. Most of those were relaxed by a learned potential and then loosely by DFT, which in a few left the potential's cell as it was.", "In our tests the cohesive energies of 22 transition metals missed by 0.4 eV per atom on average, and a compound carries its elements' errors in proportion.", "The states at the Fermi level are averaged over about 0.1 eV.", "A label such as Sc1 counts that element's sites, in the structure's order.", "The formation energy is relative to hcp Sc (ferromagnetic in r²SCAN+rVV10, unlike the real metal; the moments lower that metal by about 40 meV per Sc atom), rhombohedral Sb and trigonal Te.", "Our list of phases has no other structure of this formula, so none was compared."], "structure": {"cell": {"a": 13.011, "b": 5.853, "c": 8.223, "beta": 108.33}, "sites": [["Sc", "2a", 0, 0, 0], ["Sc", "4i", 0.3366, 0, 0.1689], ["Sc", "4i", 0.3376, 0, 0.6685], ["Sb", "2b", 0, 0.5, 0], ["Te", "2d", 0, 0.5, 0.5], ["Te", "4i", 0.1654, 0, 0.3364], ["Te", "4i", 0.1667, 0, 0.8306]], "relaxed_in": "r²SCAN+rVV10", "before_relaxation": {"source": "a calculated one from the Alexandria database", "space_group": "C2/m", "cell": {"a": 13.061, "b": 5.894, "c": 8.261, "beta": 108.42}, "sites": [["Sc", "2a", 0, 0, 0], ["Sc", "4i", 0.3357, 0, 0.1682], ["Sc", "4i", 0.3373, 0, 0.6682], ["Sb", "2b", 0, 0.5, 0], ["Te", "2d", 0, 0.5, 0.5], ["Te", "4i", 0.1649, 0, 0.3365], ["Te", "4i", 0.1661, 0, 0.8294]]}}, "values": {"formation_energy_eV_per_atom": -1.368, "energy_above_hull_meV_per_atom": 25, "cohesive_energy_eV_per_atom": 4.68, "band_gap_eV": 0.0, "states_at_fermi_level_per_eV_per_atom": 0.41, "unenhanced_sommerfeld_coefficient_mJ_per_K2_per_mol_of_atoms": 0.96, "density_g_per_cm3": 5.5, "volume_Å3_per_atom": 27.02, "magnetic_order": "none", "formation_energy_with_spin_orbit_eV_per_atom": -1.361, "band_gap_with_spin_orbit_eV": 0.0, "states_at_fermi_level_with_spin_orbit_per_eV_per_atom": 0.41, "dimensions_of_bonding": 3, "is_polar": false, "nearest_neighbours_Å": {"Sc–Te": 2.87, "Sc–Sb": 2.88}, "neighbours": {"Sc1": "4 Te at 2.92 Å and 2 Sb at 2.93 Å", "Sc2 and Sc3": "5 Te at 2.87 to 2.96 Å and 1 Sb at 2.88 Å", "Sb": "6 Sc (4 at 2.88 and 2 at 2.93 Å) [octahedron]", "Te1": "4 Sc (2 at 2.87 and 2 at 2.88 Å)", "Te2 and Te3": "5 Sc at 2.92 to 2.96 Å"}, "lowest_mixture_of_other_formulas": [{"formula": "Sc3Te4", "space_group": "Pbam", "share_of_atoms": 0.477, "formation_energy_eV_per_atom": -1.455, "structure_is_by_analogy": true}, {"formula": "Sc3Sb2Te", "space_group": "P6_3/mmc", "share_of_atoms": 0.273, "formation_energy_eV_per_atom": -1.24, "structure_is_by_analogy": true}, {"formula": "Sc5Te6", "space_group": "P-3m1", "share_of_atoms": 0.25, "formation_energy_eV_per_atom": -1.443, "structure_is_by_analogy": true}], "energy_above_that_mixture_meV_per_atom": 25}, "notes_on_the_results": {"notes": ["Through its 4 Te, Sc1 shares edges with 2 Sc, and corners with 12 Sc (Sc–Te–Sc 89 to 179°). Through its 5 Te, Sc2 shares edges with 6 Sc, and corners with 7 Sc (Sc–Te–Sc 89 to 180°). Through its 5 Te, Sc3 shares edges with 5 Sc, and corners with 9 Sc (Sc–Te–Sc 89 to 180°). That count leaves out Sb.", "The relaxed crystal is itself among the listed phases, one from Alexandria.", "No lower state came from starting with parallel spins."]}, "run_times": {"relaxation_and_ground_state": ["The learned potential PET-MAD, first guess at the structure, which DFT may not use (11 atoms): 11 s on 4 vCPUs (AMD EPYC).", "r²SCAN+rVV10 single point (11 atoms, 36 k-points, spin-polarised): 12 s on 4 vCPUs (AMD EPYC).", "r²SCAN+rVV10 single point, 4 runs (11 atoms): from 8 s (120 k-points, light settings) to 11 s (120 k-points, spin-polarised, light settings) on 16 vCPUs (AMD EPYC), summing to 41 s.", "r²SCAN+rVV10 relaxation (11 atoms, 162 k-points, 5 steps): 16 s on 16 vCPUs (AMD EPYC).", "r²SCAN+rVV10 single point with band energies (11 atoms, 180 k-points, bands at 252 k-points): 24 s on 16 vCPUs (AMD EPYC).", "r²SCAN+rVV10 single point with density of states (11 atoms, 75 k-points, 600-point k-mesh for the density of states): 14 s on 16 vCPUs (AMD EPYC).", "r²SCAN+rVV10+SOC single point with density of states (11 atoms, 75 k-points, 600-point k-mesh for the density of states): 54 s on 16 vCPUs (AMD EPYC).", "Together these used 41 vCPU-minutes."]}}